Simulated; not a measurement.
{"formula": "Li6TiI8", "space_group": "R-3m", "property": "Bader charges", "method": {"name": "r²SCAN+U+rVV10 (U = 1.4 eV on Ti), with Bader's analysis of the density", "program": "our DFT code", "known_error": "In our tests on over 100 crystals, our DFT code's and VASP's mean charges of an element differed by 0.01 e in the median, and by about 0.3 e at most, in perchlorates, where our DFT code's match a calculation with all the electrons."}, "notes": ["Sites are numbered by element in the order of the structure's list, and are given only where an element's atoms differ by 0.05 e or more.", "A Bader charge is not an oxidation state: in a salt it's usually smaller, and in an alloy it also counts how the atoms share the space.", "Our own script averages the atoms' charges, and gives any maximum of the density on a bond between two like atoms of a non-metal or metalloid to those atoms.", "The values leave out spin–orbit coupling.", "The remaining notes are on the crystal's structure and ground state.", "In our tests on five chlorides and bromides, the gap in r²SCAN with a U was up to 1.5 eV too narrow.", "r²SCAN+U+rVV10 can choose the wrong magnetic order, or give one to a crystal that really has none.", "With a U, an order of the d orbitals can distort a crystal far more than it really does."], "caution": "The crystal's structure or ground state is in some doubt; see the notes after the results.", "structure": {"cell": {"a": 8.44, "c": 20.602}, "sites": [["Li", "9d", 0.5, 0, 0.5], ["Li", "9e", 0.5, 0, 0], ["Ti", "3a", 0, 0, 0], ["I", "6c", 0, 0, 0.2498], ["I", "18h", 0.1649, 0.8351, 0.0821]], "relaxed_in": "r²SCAN+U+rVV10 (U = 1.4 eV on Ti)", "starting_structure": "a calculated one from the Open Quantum Materials Database"}, "values": {"mean_charges_e": {"Li": 0.91, "Ti": 1.37, "I": -0.85}, "charges_of_unlike_sites_e": {"I1": -0.91, "I2": -0.83}, "mean_basin_volumes_Å3": {"Li": 4.2, "Ti": 13.9, "I": 48.0}}, "ground_state": {"method": "r²SCAN+U+rVV10", "program": "our DFT code", "energy_above_hull_meV_per_atom": 2, "magnetic_order": "antiferromagnetic", "kind_of_order_is_decided_in_this_method": false}, "notes_on_the_results": {"notes": ["The remaining notes are on the crystal's structure and ground state.", "The crystal's structure is within 0.1 Å of space group Fm-3m.", "The crystal's relaxation began in space group Fm-3m with 15 atoms in the primitive cell, and didn't keep that symmetry.", "The magnetic order is undecided, since the lowest states are too close to rank with confidence. The spins lie 8.4 Å or more apart and hardly couple, so they would be paramagnetic at all but the lowest temperatures.", "The gap depends on the order: in r²SCAN+U+rVV10 and on the same k-points, another state, with a net moment of 2.0 μB per formula unit, has a gap that is 0.11 eV narrower."]}, "run_times": {"this_property": ["Our DFT code, r²SCAN+U+rVV10 single point with Bader charges (30 atoms, 64 k-points, spin-polarised): 2.7 min on 16 vCPUs (Intel Xeon)."]}}